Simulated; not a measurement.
{"formula": "PbAl2Si2O8", "space_group": "C2/c", "property": "Bader charges", "method": {"name": "r²SCAN, with Bader's analysis of the density", "program": "our DFT code", "known_error": "In our tests on over 100 crystals, our DFT code's and VASP's mean charges of an element differed by 0.01 e in the median, and by about 0.3 e at most, in perchlorates, where our DFT code's match a calculation with all the electrons."}, "notes": ["A Bader charge is not an oxidation state: in a salt it's usually smaller, and in an alloy it also counts how the atoms share the space.", "Our own script averages the atoms' charges, and gives any maximum of the density on a bond between two like atoms of a non-metal or metalloid to those atoms.", "The values leave out spin–orbit coupling.", "The remaining notes are on the crystal's structure and ground state.", "The gap in r²SCAN is typically 20 to 30% too narrow, by our tests.", "With spin–orbit coupling a gap in r²SCAN is usually too narrow, so it needn't be nearer the real one than the gap without."], "caution": "The crystal's structure or ground state is in some doubt; see the notes after the results.", "structure": {"cell": {"a": 13.255, "b": 13.115, "c": 8.39, "beta": 100.33}, "sites": [["Pb", "8f", 0.1738, 0.2421, 0.1927], ["Al", "8f", 0.077, 0.3696, 0.5223], ["Al", "8f", 0.1328, 0.0709, 0.8863], ["Si", "8f", 0.0737, 0.1365, 0.5096], ["Si", "8f", 0.1403, 0.4244, 0.9001], ["O", "8f", 0.051, 0.1308, 1.0037], ["O", "8f", 0.0567, 0.3709, 0.9946], ["O", "8f", 0.1009, 0.2491, 0.4446], ["O", "8f", 0.1154, 0.0596, 0.3861], ["O", "8f", 0.1263, 0.4541, 0.3972], ["O", "8f", 0.1278, 0.121, 0.6951], ["O", "8f", 0.1393, 0.3775, 0.7222], ["O", "8f", 0.2498, 0.3842, 0.0048]], "relaxed_in": "r²SCAN", "starting_structure": "a calculated one from the Materials Project"}, "values": {"mean_charges_e": {"Pb": 1.53, "Al": 2.58, "Si": 3.33, "O": -1.67}, "mean_basin_volumes_Å3": {"Pb": 23.2, "Al": 3.5, "Si": 2.8, "O": 17.9}}, "ground_state": {"method": "r²SCAN", "program": "our DFT code", "energy_above_hull_meV_per_atom": 0, "magnetic_order": "none"}, "notes_on_the_results": {"notes": ["The remaining notes are on the crystal's structure and ground state.", "The ground state's band edges weren't searched for again with spin–orbit coupling, so its gap with that may be too wide."]}, "run_times": {"this_property": ["Our DFT code, r²SCAN single point with Bader charges (52 atoms, 60 k-points): 27 s on 16 vCPUs (AMD EPYC)."]}}